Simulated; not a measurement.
{"molecule": "WF6", "what": "The cross section and rate for the ionisation of tungsten hexafluoride by electrons, with its polarisability, in the gas", "formula": "F6W", "about": "Each species is calculated as one molecule in vacuum, in its lowest form found. Molecules are chosen to fill series, and some have never been made.", "series": ["The ions of MF6, in the gas", "The ions of WF5X, in the gas", "The ions of WX6, in the gas", "The ions of WH₆₋ₙFₙ, in the gas", "The ions of WFₙ, in the gas", "The ions of WF₆₋ₙClₙ, in the gas"], "method": {"structure": "The lowest form found of the neutral, a singlet, from starts that the learned potential OrbMol-v2 proposed. It was relaxed in ωB97X-D3(BJ), in PySCF.", "cross_section": "The binary-encounter-Bethe (BEB) model of Kim and Rudd (Phys. Rev. A 50, 3954), a formula with no fitted constant, on the binding and kinetic energies of Hartree–Fock orbitals from PySCF 2.15.1. Those are in def2-TZVP. The level with the largest share (100%) of the orbital that ωB97X-D3(BJ)'s ion lacks is moved to ωB97M-V's vertical ionisation energy, as is any that lies above that, and the others keep Hartree–Fock's energies, which are often too deep. The rates depend strongly on those levels, so they're rougher than the peak. It's the total over all the ions that a collision gives, but leaves out excitation followed by autoionisation. Orbitals of like energies are listed together. Atoms beyond Ne have that basis uncontracted, and SBKJC core potentials, after Huo and Kim (Chem. Phys. Lett. 319, 576). Ionisation from those cores is left out.", "on_G₀W₀'s_levels": "The same sum, on ωB97X-D3(BJ)'s orbitals in that basis, with their binding energies from PySCF's G₀W₀ (density-fitted, by analytic continuation), and with no level moved. Each estimates a band of the photoelectron spectrum, without spin–orbit coupling, though beyond about 20 eV a real band often breaks up into satellites. Levels that DFT puts deeper than 40 eV only keep DFT's energies, and are marked so. A level's make-up is Löwdin's, in the free atoms' orbitals.", "dipole_and_polarisability": "ωB97M-V without its VV10 term, in PySCF, with all electrons in x2c-TZVPPall and diffuse functions. The polarisability is the electronic part alone, from the dipole in small static fields."}, "checks_against_measurements": ["On 1 measured peak cross section of a transition metal's compound, BEB on Hartree–Fock's levels is off by 0.30 Å² (2.0%), but that is too few to judge. BEB on G₀W₀'s levels is off by 9.7%.", "The rates, and the cross sections away from the peak, aren't checked.", "On 23 measured first photoelectron bands of transition metals' compounds (mostly closed shells), G₀W₀ is off by a mean of 0.25 eV (2.6%) and at most 0.7 eV, which passes the limit of 5% that was set beforehand. Their deeper levels aren't checked.", "On 16 measured polarisabilities (of hydrides, halides, three metallocenes and OsO4), ωB97M-V is off by a mean of 0.31 Å³ (3.6%), which passes the limit of 6% that was set beforehand, as do its trends. It had no case like this one, so this counts as unchecked."], "doubts": ["Some of these results are doubtful; see the notes after them."], "vertical_ionisation_energy_eV": {"ωB97M-V": 15.59, "PBE0-D3(BJ)": 15.04, "r²SCAN-D4": 14.36, "B2GP-PLYP-D3(BJ)": 15.84, "CCSD(T)": 15.56}, "Hartree–Fock_orbitals_[binding_eV,kinetic_eV,electrons]": [[18.4, 90.5, 6, "moved to the ionisation energy"], [19.1, 87.1, 12], [19.9, 82.0, 6], [21.7, 79.9, 2], [21.8, 69.1, 6], [22.9, 78.2, 4], [43.8, 109.3, 6], [45.1, 103.3, 6], [62.5, 50.9, 6], [103.0, 37.3, 2], [717.4, 1013.4, 12]], "BEB_cross_section_Å²": {"20 eV": 0.404, "30 eV": 2.88, "50 eV": 6.05, "70 eV": 7.59, "100 eV": 8.51, "200 eV": 8.25, "500 eV": 5.67, "1000 eV": 3.67}, "its_peak": {"eV": 130, "Å²": 8.7}, "BEB_rate_coefficient_for_Maxwellian_electrons_m³_per_s": {"kT = 2 eV": {"value": 7.6e-18, "with_the_methods'_highest_and_lowest_ionisation_energies": [6.9e-18, 1.3e-17]}, "kT = 3 eV": {"value": 1.7e-16, "with_the_methods'_highest_and_lowest_ionisation_energies": [1.6e-16, 2.4e-16]}, "kT = 5 eV": {"value": 2.7e-15, "with_the_methods'_highest_and_lowest_ionisation_energies": [2.6e-15, 3.2e-15]}, "kT = 10 eV": {"value": 2.7e-14, "with_the_methods'_highest_and_lowest_ionisation_energies": [2.7e-14, 3e-14]}}, "on_G₀W₀'s_levels": {"G₀W₀_levels_[binding_eV,kinetic_eV,electrons,make-up]": [[15.6, 93.2, 6, "100% F 2p"], [16.3, 89.0, 12, "98% F 2p"], [17.1, 83.5, 6, "97% F 2p"], [18.7, 81.4, 2, "90% F 2p"], [18.8, 66.1, 6, "70% F 2p, 29% W 5d"], [19.6, 79.2, 4, "73% F 2p"], [37.3, 111.1, 6, "97% F 2s"], [38.3, 104.1, 6, "83% F 2s"], [55.5, 50.4, 6, "95% W 5p", "DFT's"], [91.3, 37.5, 2, "98% W 5s", "DFT's"], [675.4, 1012.9, 12, "100% F 1s", "DFT's"]], "BEB_cross_section_Å²": {"20 eV": 1.07, "30 eV": 4.33, "50 eV": 7.97, "70 eV": 9.64, "100 eV": 10.5, "200 eV": 9.9, "500 eV": 6.67, "1000 eV": 4.28}, "its_peak": {"eV": 120, "Å²": 10.6}, "BEB_rate_coefficient_for_Maxwellian_electrons_m³_per_s": {"kT = 2 eV": 1.6e-17, "kT = 3 eV": 3.4e-16, "kT = 5 eV": 4.6e-15, "kT = 10 eV": 4e-14}, "agreement": "Its first level, at 15.61 eV, is within 1% of ωB97M-V's vertical ionisation energy. Its peak is 22% above that on Hartree–Fock's levels, and its rate at kT = 3 eV is 98% above theirs."}, "in_ωB97M-V": {"dipole_moment_D": 0.0, "mean_polarisability_Å³": 6.86}, "atoms_in_ωB97X-D3(BJ)_Å": "W 0.000 0.000 0.000; F -1.248 -1.286 -0.392; F 1.216 -0.854 -1.078; F 1.249 1.286 0.391; F -1.215 0.854 1.078; F 0.572 -0.991 1.434; F -0.573 0.991 -1.434", "notes_on_the_results": {"doubts": ["CCSD(T) is unsure, since its triples move it by 0.61 eV for the vertical ionisation energy.", "In B2GP-PLYP-D3(BJ), WF6⁺ at the neutral's structure slid away from the electronic state that it started in."]}, "run_times": ["ωB97X-D3(BJ) relaxations of a neutral species, with its vibrations, and its single points in four functionals and with spin–orbit coupling, and its ions at that structure, its Hartree–Fock orbitals and its dipole in small fields, in PySCF (7 atoms): 1,383 s on 8 vCPUs (AMD EPYC).", "ωB97X-D3(BJ) single points of a neutral and its cation, with the neutral's Hartree–Fock orbitals and G0W0 levels, in PySCF (7 atoms): 47 s on 8 vCPUs (Intel Xeon)."]}